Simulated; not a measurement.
{"material": "Ru₂Si on InGaAs₂(110)", "family": "semiconductors under one contact", "design": {"semiconductor": "InGaAs2", "face": "(110)", "contact": "Ru2Si"}, "name": "Ru₂Si on InGaAs₂(110)", "semiconductor": "InGaAs2", "semiconductor_face": "(110)", "contact": "Ru2Si", "contact_structure": "Co₂Si type", "contact_space_group": "Pnma", "spin": "none, so any magnetic order is left out", "terminating_element": null, "segregated_element": null, "method": "Periodic cells of alternating semiconductor and contact, each with two interfaces and its own orientation of the contact, which takes the strain. The learned potential PET-MAD chose each cell's endings and arrangement. Our DFT code then relaxed all but the semiconductor's middle in r²SCAN (PAW, 480 eV). A barrier joins r²SCAN's Fermi level to the bulk's HSE06 band edges through the electrostatic potential in that middle, with spin–orbit coupling in the valence edge. It and the interface energy are means of the cell's two interfaces. The interface energy is against the bulk semiconductor and the strained contact, whose strain energy is the learned potential's, at the chemical potentials given, which are in the middle of any range that is left free, and against the pure element for any added atoms. That with no reservoir has each cell at the potentials that favour it least, of those that the two crystals allow with the difference between the two mixed elements held as given. A relaxation has settled once its forces are under 0.12 eV/Å and the next step promises under 0.03 eV, or once they are under 0.35 eV/Å and two steps have gained under 0.03 eV.", "check_against_measurements": {"summary": "The calculated electron barriers were compared with 84 published values, for cleanly laid metals and a few silicides on 16 semiconductors, and their difference between two semiconductors under one contact was 0.42 eV off (root mean square), or 0.38 eV without two partly finished cases. Diamond, SiC, GaN and ZnO were then set aside, as their barriers had been 0.6 to 1.2 eV off in separate checks of changing the contact, and on the other eleven it was 0.30 eV off, against 0.58 eV for predicting none, with barriers that were 0.16 eV too low on average, and nearly 0.4 eV on ZnS, ZnTe and CdTe. The difference between two contacts on one III–V crystal was worse than predicting none, and so was that between two nitrides or other such compounds on Si or Ge. On Ge, counting a later comparison, six of the seven contacts that were calculated under 0.35 eV measure 0.49 to 0.60. The ordered alloys, InAs, GaSb, AlSb, AlP, BP, BAs, BeTe, CdSe, the polar faces of CdS, compound contacts on any of these but Si and Ge, hole barriers, interface energies and the effect of changing the face are unchecked.", "properties": {"electron barrier": {"bar": "missed, with an error in a change of 0.42 eV, against a bar of 0.40 and 1.50 for predicting no change, once two partly finished cases are counted", "least_change_taken_as_resolved": "0.45 eV"}}, "failed": {"a barrier's change between two contacts on one III–V crystal": "an error in a change of 0.22 eV, against a bar of 0.40 and 0.17 for predicting no change", "a barrier's change between two nitrides or other such compounds on Si or Ge": "an error in a change of 0.36 eV, against a bar of 0.40 and 0.26 for predicting no change"}}, "notes": ["with one cell, the barrier is that of the arrangement found, and another search could give a different one", "arsenic's chemical potential is against its layers as r²SCAN relaxed them, which lie much further apart than in grey arsenic", "every interface is clean and at 0 K; the search lets the outer 3 to 4 Å of each crystal mix, which for a reactive metal can take up most or all of the contact, as that may be only 11 Å thick", "the search is short and can miss the lowest arrangement, and the barriers have no image lowering or band bending", "the k-mesh is shifted to leave out the zone's centre, so states at a band's very edge aren't sampled; a negative barrier means that the Fermi level lies in the band, and its size is rough", "VASP supplied the band edges' small steps from the k-mesh to the true extrema, and the spin–orbit shift", "the two mixed elements' chemical potentials differ as the energies of formation of InAs and GaAs do, or as nearly as the contact allows", "InGaAs₂ is an ordered crystal, which stands for the alloy with equal parts"], "caution": "Some of these results are doubtful; see the notes after them.", "electron_barrier_eV": -0.28, "hole_barrier_eV": 0.8, "hse06_band_gap_eV": 0.52, "interface_energy_J_per_m2": 1.04, "interface_energy_with_no_reservoir_J_per_m2": 1.15, "values_are": "means over the cells", "cells_without_a_result": 0, "barrier_standard_error_eV": 0.17, "barrier_standard_error_is": "from the difference between a cell's two interfaces", "chemical_potentials_against_the_elements_eV": {"In": -0.36, "Ga": -0.49, "As": -0.36, "Ru": -0.3, "Si": -0.6}, "cells": [{"contact_face": "(010)", "contact_strains_percent": [-2.1, -3.2], "area_angstrom2": 73.8, "formula": "As36Ga18In19Ru54Si28", "electron_barrier_eV": -0.28, "hole_barrier_eV": 0.8, "interface_energy_J_per_m2": 1.04, "rough_electron_barriers_at_the_semiconductors_upper_and_lower_faces_from_the_field_in_its_middle_eV": [-0.11, -0.45], "k_mesh": [4, 4, 1], "largest_force_eV_per_angstrom": 0.087, "relaxation_settled": true, "thickest_mixed_layer_angstrom": 0.3, "contact_atoms": 82, "contact_atoms_over_3.6_angstrom_from_the_semiconductors": 55, "structure_from_the_learned_potential": {"lattice_angstrom": [[4.154, 5.92, 0.0], [-8.308, 5.92, 0.0], [-2.963, 2.931, 39.842]], "species": ["Ru", "Ru", "Ru", "Ru", "Ru", "Ru", "Si", "Ru", "Si", "Si", "Ru", "Si", "Si", "Si", "Si", "Si", "Ru", "Ru", "Ru", "Ru", "Ga", "Ru", "Ru", "Ru", "As", "As", "In", "Ga", "As", "Ga", "As", "As", "In", "As", "In", "In", "Ga", "Ga", "Ga", "As", "As", "As", "As", "In", "As", "In", "As", "In", "Ga", "As", "Ga", "As", "Ga", "As", "As", "In", "As", "In", "As", "In", "Ga", "As", "Ga", "As", "Ga", "As", "As", "In", "As", "In", "As", "In", "Ga", "As", "Ga", "As", "Ga", "As", "As", "As", "As", "In", "In", "In", "Ga", "Ga", "As", "Ga", "As", "As", "In", "As", "In", "As", "As", "In", "Ru", "Ru", "Ru", "Ru", "Ru", "Ru", "Ru", "Si", "Si", "Si", "Si", "Si", "Si", "Ru", "Si", "Si", "Ru", "Ru", "Ru", "Ru", "Ru", "Ru", "Ru", "Si", "Si", "Ru", "Ru", "Ru", "Ru", "Si", "Si", "Ru", "Ru", "Ru", "Ru", "Si", "Si", "Ru", "Ru", "Si", "Si", "Ru", "Ru", "Ru", "Ru", "Ru", "Ru", "Si", "Si", "Ru", "Ru", "Ru", "Ru", "Si", "Si", "Ru", "Ru", "Ru", "Ru"], "cartesian_positions_angstrom": [[-2.779, 3.108, -16.125], [-1.147, 8.15, -15.95], [-6.945, 6.147, -15.886], [0.674, 6.234, -15.846], [0.881, 3.265, -15.856], [2.996, 5.179, -15.795], [-1.247, 4.935, -15.837], [-3.251, 6.239, -15.799], [-5.403, 7.936, -15.75], [-5.032, 4.623, -15.829], [-3.448, 9.22, -15.67], [-0.88, 1.597, -15.664], [0.492, 8.181, -14.1], [-3.549, 10.896, -13.963], [0.72, 4.542, -13.89], [-3.247, 7.659, -13.868], [-1.28, 3.277, -13.885], [-1.102, 6.384, -13.703], [-5.46, 9.264, -13.663], [-5.209, 6.34, -13.637], [-3.171, 4.843, -13.533], [-1.556, 9.281, -13.413], [2.021, 6.456, -13.369], [0.576, 1.386, -13.328], [-5.976, 7.802, -11.807], [-1.179, 2.17, -11.796], [-4.715, 11.064, -11.613], [-5.06, 4.95, -11.608], [-1.442, 7.75, -11.55], [0.407, 6.16, -11.482], [0.111, 4.706, -9.444], [-4.224, 4.538, -9.349], [-2.007, 3.115, -9.44], [-4.136, 10.382, -9.19], [-6.254, 8.823, -9.314], [-2.097, 8.748, -9.199], [0.072, 5.914, -7.275], [-4.188, 5.894, -7.259], [-4.194, 11.867, -7.216], [2.096, 7.368, -7.367], [-6.26, 7.244, -7.265], [-2.07, 7.164, -7.195], [-4.154, 4.557, -5.193], [-2.077, 8.88, -5.193], [-4.154, 10.478, -5.193], [-6.231, 8.88, -5.193], [0.0, 4.557, -5.193], [-2.077, 2.96, -5.193], [-4.154, 5.92, -3.116], [-2.077, 7.283, -3.116], [-8.308, 5.92, -3.116], [-6.231, 7.283, -3.116], [0.0, 5.92, -3.116], [2.077, 7.283, -3.116], [-4.154, 4.557, -1.038], [-2.077, 8.88, -1.038], [-4.154, 10.478, -1.038], [-6.231, 8.88, -1.038], [0.0, 4.557, -1.038], [-2.077, 2.96, -1.038], [-4.154, 5.92, 1.038], [-2.077, 7.283, 1.038], [-8.308, 5.92, 1.038], [-6.231, 7.283, 1.038], [0.0, 5.92, 1.038], [2.077, 7.283, 1.038], [-4.154, 4.557, 3.116], [-2.077, 8.88, 3.116], [-4.154, 10.478, 3.116], [-6.231, 8.88, 3.116], [0.0, 4.557, 3.116], [-2.077, 2.96, 3.116], [-4.154, 5.92, 5.193], [-2.077, 7.283, 5.193], [-8.308, 5.92, 5.193], [-6.231, 7.283, 5.193], [0.0, 5.92, 5.193], [2.077, 7.283, 5.193], [-4.164, 10.423, 7.212], [-4.168, 4.554, 7.259], [0.019, 4.55, 7.302], [-2.075, 2.997, 7.243], [-2.079, 8.888, 7.221], [-6.236, 8.811, 7.369], [-4.048, 11.772, 9.235], [-4.234, 5.956, 9.274], [2.121, 7.236, 9.246], [-0.014, 5.941, 9.351], [-2.132, 7.292, 9.303], [-6.251, 7.34, 9.587], [-2.466, 8.931, 11.279], [-4.763, 10.673, 11.378], [-1.334, 2.239, 11.536], [-4.035, 4.93, 11.588], [-0.348, 4.95, 11.682], [-6.223, 7.771, 12.376], [-2.289, 4.432, 13.15], [3.734, 6.305, 13.295], [-0.79, 9.389, 13.323], [-4.032, 9.367, 13.5], [0.171, 3.412, 13.556], [-4.271, 6.24, 13.607], [-0.174, 6.293, 13.627], [-2.249, 7.518, 13.753], [2.128, 4.663, 13.751], [-6.61, 5.26, 13.858], [1.409, 8.07, 13.813], [-3.868, 4.469, 15.42], [0.341, 1.658, 15.485], [1.876, 6.239, 15.552], [-4.215, 7.875, 15.597], [-0.106, 4.933, 15.601], [-2.302, 9.188, 15.678], [-4.076, 11.107, 15.752], [-2.19, 6.18, 15.693], [-0.033, 8.067, 15.754], [-1.651, 3.114, 15.718], [2.14, 3.267, 15.674], [-5.678, 6.023, 15.925], [2.244, 4.829, 17.597], [-1.927, 7.799, 17.675], [-6.404, 7.609, 17.921], [-2.243, 4.637, 17.914], [-4.223, 9.235, 17.762], [-0.075, 6.29, 17.726], [-2.804, 11.179, 17.849], [1.388, 8.237, 17.78], [-0.73, 1.076, 17.679], [-4.882, 4.027, 17.74], [0.186, 3.619, 17.713], [-3.952, 6.576, 17.901], [0.482, 1.548, 19.831], [-3.628, 4.605, 19.844], [-2.356, 9.12, 19.871], [1.788, 6.201, 19.74], [-4.474, 7.929, 19.844], [-0.208, 4.916, 19.852], [-4.181, 11.073, 19.827], [0.055, 8.171, 19.826], [-5.651, 5.77, 19.845], [-1.438, 2.847, 19.834], [2.015, 3.573, 19.82], [-1.964, 6.494, 19.838], [2.219, 4.82, 22.017], [-1.856, 7.766, 22.015], [-6.44, 7.589, 21.737], [-2.201, 4.682, 21.756], [-4.277, 9.236, 21.919], [0.058, 6.313, 21.973], [-2.8, 11.12, 21.805], [1.36, 8.326, 21.914], [-0.851, 1.044, 21.935], [-4.836, 4.015, 21.953], [0.192, 3.609, 21.946], [-3.939, 6.587, 21.816]]}, "structure_relaxed_in_r2scan": {"lattice_angstrom": [[4.154, 5.92, 0.0], [-8.308, 5.92, 0.0], [-2.966, 2.906, 39.834]], "species": ["Ru", "Ru", "Ru", "Ru", "Ru", "Ru", "Si", "Ru", "Si", "Si", "Ru", "Si", "Si", "Si", "Si", "Si", "Ru", "Ru", "Ru", "Ru", "Ga", "Ru", "Ru", "Ru", "As", "As", "In", "Ga", "As", "Ga", "As", "As", "In", "As", "In", "In", "Ga", "Ga", "Ga", "As", "As", "As", "As", "In", "As", "In", "As", "In", "Ga", "As", "Ga", "As", "Ga", "As", "As", "In", "As", "In", "As", "In", "Ga", "As", "Ga", "As", "Ga", "As", "As", "In", "As", "In", "As", "In", "Ga", "As", "Ga", "As", "Ga", "As", "As", "As", "As", "In", "In", "In", "Ga", "Ga", "As", "Ga", "As", "As", "In", "As", "In", "As", "As", "In", "Ru", "Ru", "Ru", "Ru", "Ru", "Ru", "Ru", "Si", "Si", "Si", "Si", "Si", "Si", "Ru", "Si", "Si", "Ru", "Ru", "Ru", "Ru", "Ru", "Ru", "Ru", "Si", "Si", "Ru", "Ru", "Ru", "Ru", "Si", "Si", "Ru", "Ru", "Ru", "Ru", "Si", "Si", "Ru", "Ru", "Si", "Si", "Ru", "Ru", "Ru", "Ru", "Ru", "Ru", "Si", "Si", "Ru", "Ru", "Ru", "Ru", "Si", "Si", "Ru", "Ru", "Ru", "Ru"], "cartesian_positions_angstrom": [[-2.784, 3.124, -16.139], [-1.147, 8.143, -15.951], [-6.905, 6.139, -15.913], [0.697, 6.242, -15.842], [0.836, 3.312, -15.866], [3.003, 5.198, -15.802], [-1.264, 4.976, -15.853], [-3.296, 6.263, -15.809], [-5.427, 7.99, -15.765], [-5.039, 4.604, -15.779], [-3.431, 9.222, -15.717], [-0.894, 1.623, -15.624], [0.489, 8.197, -14.102], [-3.531, 10.901, -13.99], [0.713, 4.558, -13.883], [-3.276, 7.672, -13.872], [-1.288, 3.302, -13.871], [-1.113, 6.402, -13.756], [-5.433, 9.316, -13.68], [-5.212, 6.345, -13.622], [-3.155, 4.881, -13.554], [-1.586, 9.272, -13.408], [1.995, 6.461, -13.349], [0.558, 1.337, -13.275], [-5.947, 7.837, -11.819], [-1.195, 2.198, -11.779], [-4.64, 11.11, -11.624], [-4.998, 4.939, -11.627], [-1.568, 7.686, -11.54], [0.415, 6.278, -11.45], [0.112, 4.712, -9.438], [-4.223, 4.521, -9.329], [-1.998, 3.103, -9.423], [-4.136, 10.385, -9.188], [-6.25, 8.831, -9.33], [-2.09, 8.739, -9.198], [0.084, 5.902, -7.282], [-4.189, 5.898, -7.265], [-4.189, 11.871, -7.224], [2.099, 7.366, -7.342], [-6.254, 7.255, -7.264], [-2.066, 7.16, -7.18], [-4.154, 4.557, -5.193], [-2.077, 8.88, -5.193], [-4.154, 10.478, -5.193], [-6.231, 8.88, -5.193], [0.0, 4.557, -5.193], [-2.077, 2.96, -5.193], [-4.154, 5.92, -3.116], [-2.077, 7.283, -3.116], [-8.308, 5.92, -3.116], [-6.231, 7.283, -3.116], [0.0, 5.92, -3.116], [2.077, 7.283, -3.116], [-4.154, 4.557, -1.038], [-2.077, 8.88, -1.038], [-4.154, 10.478, -1.038], [-6.231, 8.88, -1.038], [0.0, 4.557, -1.038], [-2.077, 2.96, -1.038], [-4.154, 5.92, 1.038], [-2.077, 7.283, 1.038], [-8.308, 5.92, 1.038], [-6.231, 7.283, 1.038], [0.0, 5.92, 1.038], [2.077, 7.283, 1.038], [-4.154, 4.557, 3.116], [-2.077, 8.88, 3.116], [-4.154, 10.478, 3.116], [-6.231, 8.88, 3.116], [0.0, 4.557, 3.116], [-2.077, 2.96, 3.116], [-4.154, 5.92, 5.193], [-2.077, 7.283, 5.193], [-8.308, 5.92, 5.193], [-6.231, 7.283, 5.193], [0.0, 5.92, 5.193], [2.077, 7.283, 5.193], [-4.157, 10.416, 7.194], [-4.164, 4.556, 7.248], [0.024, 4.572, 7.292], [-2.065, 3.002, 7.254], [-2.07, 8.866, 7.249], [-6.24, 8.816, 7.374], [-4.018, 11.767, 9.223], [-4.214, 5.962, 9.273], [2.158, 7.23, 9.245], [0.008, 5.954, 9.376], [-2.119, 7.307, 9.351], [-6.233, 7.343, 9.57], [-2.472, 9.084, 11.237], [-4.804, 10.679, 11.351], [-1.299, 2.245, 11.536], [-4.04, 4.937, 11.565], [-0.345, 4.961, 11.685], [-6.227, 7.763, 12.383], [-2.292, 4.427, 13.124], [3.75, 6.297, 13.301], [-0.798, 9.376, 13.325], [-4.068, 9.353, 13.52], [0.174, 3.416, 13.569], [-4.291, 6.236, 13.6], [-0.171, 6.305, 13.646], [-2.264, 7.512, 13.707], [2.117, 4.672, 13.773], [-6.618, 5.231, 13.869], [1.4, 8.079, 13.802], [-3.869, 4.458, 15.38], [0.348, 1.625, 15.458], [1.89, 6.241, 15.574], [-4.266, 7.891, 15.577], [-0.114, 4.944, 15.616], [-2.302, 9.161, 15.668], [-4.088, 11.07, 15.763], [-2.216, 6.179, 15.657], [-0.025, 8.068, 15.759], [-1.609, 3.06, 15.737], [2.07, 3.304, 15.698], [-5.677, 5.992, 15.929], [2.207, 4.845, 17.616], [-1.951, 7.79, 17.655], [-6.417, 7.631, 17.907], [-2.262, 4.665, 17.876], [-4.238, 9.225, 17.745], [-0.079, 6.284, 17.724], [-2.816, 11.173, 17.841], [1.391, 8.236, 17.775], [-0.708, 1.059, 17.689], [-4.874, 4.017, 17.734], [0.141, 3.617, 17.768], [-3.988, 6.577, 17.879], [0.496, 1.568, 19.821], [-3.624, 4.606, 19.834], [-2.328, 9.117, 19.834], [1.819, 6.195, 19.764], [-4.443, 7.923, 19.845], [-0.208, 4.926, 19.85], [-4.151, 11.069, 19.815], [0.075, 8.157, 19.826], [-5.666, 5.786, 19.832], [-1.475, 2.848, 19.832], [2.052, 3.59, 19.808], [-1.972, 6.516, 19.817], [2.183, 4.826, 21.999], [-1.925, 7.756, 22.002], [-6.44, 7.626, 21.73], [-2.213, 4.71, 21.744], [-4.269, 9.247, 21.916], [0.005, 6.326, 21.964], [-2.799, 11.136, 21.794], [1.376, 8.313, 21.913], [-0.792, 1.03, 21.915], [-4.841, 3.986, 21.931], [0.15, 3.611, 21.903], [-3.993, 6.57, 21.802]]}}], "notes_on_the_results": {"notes": ["at electron barriers under 0.17 eV the Fermi level is inside r²SCAN's own conduction band, whose electrons may hold the barrier up", "the search could add or remove atoms at the chemical potentials given, as if from a reservoir, and the interface energy includes what that gained; had the two crystals been their only source, with pure elements left over or the alloy's proportions shifted, the same cells would give 1.15 J/m², or less if those elements reacted in turn", "the calculated gap is 0.2 to 0.4 eV narrower than the measured one"]}, "run_times": ["structure search with the learned potential PET-MAD (155 atoms): 622 s on 16 vCPUs (Intel Xeon).", "r²SCAN relaxation in our DFT code (155 atoms): 212 s on 16 vCPUs (AMD EPYC).", "r²SCAN single point in our DFT code (155 atoms): 264 s on 60 vCPUs (AMD EPYC)."]}